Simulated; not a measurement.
{"formula": "Sr5P2", "space_group": "C2/c", "property": "electric field gradients and quadrupole couplings", "method": {"name": "r²SCAN+rVV10", "program": "dft", "known_error": "In our tests on 74 crystals, none a known magnet or with a U, 83 quadrupole couplings lay typically 10% from the measured ones, but small ones can be far off, and in four salts with nearly degenerate d orbitals Fe's Mössbauer splittings were mostly 1.6 to 3 times too large."}, "notes": ["The gradients are for atoms at rest. Vzz is the tensor's principal value of largest size. A coupling is the size of eQVzz/h, for the isotope's tabulated quadrupole moment Q (Stone, IAEA, INDC(NDS)-0833, 2021). A site's number counts its element's sites in the structure's order.", "The gradients are those of the magnetic state, whose order, uneven filling of the orbitals or slight distortion can give a site a gradient or an asymmetry that the structure's symmetry forbids. Where it makes a site's atoms differ, the largest is given. An NQR line leaves out the hyperfine field of that order, which would split it."], "caution": "Some of these results are doubtful; see the notes after them.", "structure": {"cell": {"a": 17.216, "b": 7.147, "c": 8.043, "beta": 96.35}, "sites": [["Sr", "4e", 0, 0.0814, 0.25], ["Sr", "8f", 0.0906, 0.4101, 0.9156], ["Sr", "8f", 0.2143, 0.0728, 0.3239], ["P", "8f", 0.1073, 0.191, 0.5891]], "relaxed_in": "r²SCAN+rVV10", "starting_structure": "a calculated one from the Alexandria database"}, "values": {"sites": {"Sr1": {"Vzz_1e21_V_per_m2": 3.47, "asymmetry": 0.17, "Vzz_axis": "at 43° to its shortest bond (to P)", "isotope": "87Sr", "quadrupole_coupling_size_MHz": 25.6, "highest_NQR_line_MHz": 4.26}, "Sr2": {"Vzz_1e21_V_per_m2": -7.5, "asymmetry": 0.7, "Vzz_axis": "towards a neighbouring P", "isotope": "87Sr", "quadrupole_coupling_size_MHz": 55.3, "highest_NQR_line_MHz": 8.85}, "Sr3": {"Vzz_1e21_V_per_m2": 3.21, "asymmetry": 0.55, "Vzz_axis": "at 80° to its shortest bond (to P)", "isotope": "87Sr", "quadrupole_coupling_size_MHz": 23.7, "highest_NQR_line_MHz": 3.85}, "P": {"Vzz_1e21_V_per_m2": -2.27, "asymmetry": 0.43}}}, "ground_state": {"method": "r²SCAN+rVV10", "program": "dft", "energy_above_hull_meV_per_atom": null, "magnetic_order": "ferrimagnetic"}, "notes_on_the_results": {"notes": ["At P, a coarser mesh of k-points may change the gradient by up to a quarter, or by 0.04 × 10²¹ V/m² where it is small.", "The remaining notes are on the crystal's structure and ground state.", "Each spin is spread over several atoms or lies between them. The spin density's absolute value adds up to 2.17 μB per formula unit, and the moments within atomic spheres, without their signs, to 0.14. The state that counts as parallel spins has a net moment of 1.94 μB per formula unit, though part of that state's own spin density is opposed, so that its absolute value adds up to 2.58. DFT often gives a metal weak moments that the real one lacks, so this one's may not be real.", "The ground state's bands, in r²SCAN+rVV10, touch or overlap only slightly, and that functional can close a real gap."]}, "run_times": {"this_property": ["r²SCAN+rVV10 single point with electric field gradients (14 atoms, 420 k-points, spin-polarised): 11 min on 32 vCPUs (Intel Xeon).", "r²SCAN+rVV10 single point with electric field gradients (14 atoms, 192 k-points, spin-polarised): 6.3 min on 16 vCPUs (Intel Xeon).", "r²SCAN+rVV10 single point with electric field gradients, with its SCF unconverged, 2 runs (14 atoms, 192 k-points, spin-polarised): 15 to 33 min each on 4 vCPUs (Intel Xeon).", "Together these used 11 vCPU-hours."]}}